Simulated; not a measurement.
{"formula": "Na3Sr2US6", "space_group": "C2/m", "property": "magnetic ground state among collinear orders", "method": {"name": "r²SCAN+rVV10", "program": "dft", "known_error": "On compounds of Ce, Yb and the actinides in our tests, it told rightly whether a magnet has a net moment or is an antiferromagnet in 29 of 41, and gave moments to 30 of 43 that have no magnetic order. Its competing phases and elements may have used any of our builds. Put on one zero, their energies agreed within 0.13 meV per atom in nine of ten, but about one magnetic run in fifty ended in another state."}, "notes": ["The moments are spins alone, and a site's is that within a sphere whose radius is about 0.4 of its atom's shortest bond.", "A label such as S1 counts that element's sites, in the structure's order.", "The values with spin–orbit coupling rest on a further run, with no atom moved and the spins started along c. All the others leave it out. A small change in an actinide's spin doesn't show that the coupling matters little.", "A partly filled 5f shell has several states in r²SCAN, and a calculation can end in one that is up to 0.1 eV per atom above the lowest, with another gap and another ranking of the magnetic orders.", "The moments on uranium are the spins alone, without the orbital moment, which opposes the spin and is usually as large or larger. The real moments on uranium, and their order, may be quite different, or they may vanish.", "r²SCAN puts the filled 5f levels of uranium too high and the empty ones too low, so the real gap may be much wider than r²SCAN's.", "With spin–orbit coupling a gap in r²SCAN+rVV10 is usually too narrow, so it needn't be nearer the real one than the gap without."], "caution": "Some of these results are doubtful; see the notes after them.", "values": {"magnetic_order": "antiferromagnetic", "kind_of_order_is_decided_in_this_method": true, "net_moment_μB_per_formula_unit": 0.0, "site_moments_μB": {"U": [1.2, -1.2], "S1": [0.05, -0.05], "S2": [0.04, -0.04]}, "with_spin_orbit": {"sizes_of_spin_moments_μB": {"U": 1.1}}, "without_it_on_the_same_k_points": {"sizes_of_spin_moments_μB": {"U": 1.2}}, "list_of_orders": [{"order": "the ground state's order (spins opposed in all of the U–U pairs at 6.96 Å and none at 7.18 Å)", "energy_meV_per_magnetic_atom": -0.8}, {"order": "spins opposed in none of the U–U pairs at 6.96 Å and 2/3 at 7.18 Å", "energy_meV_per_magnetic_atom": -0.5}, {"order": "spins opposed in all of the U–U pairs at 6.96 Å and 2/3 at 7.18 Å", "energy_meV_per_magnetic_atom": -0.4}, {"order": "parallel spins", "energy_meV_per_magnetic_atom": 0}]}, "structure": {"cell": {"a": 7.184, "b": 12.439, "c": 6.955, "beta": 110.47}, "sites": [["Na", "2a", 0, 0, 0], ["Na", "4g", 0, 0.3334, 0], ["Sr", "4h", 0, 0.167, 0.5], ["U", "2d", 0, 0.5, 0.5], ["S", "4i", 0.2775, 0, 0.7299], ["S", "8j", 0.2305, 0.3491, 0.7379]], "relaxed_in": "r²SCAN+rVV10", "starting_structure": "a calculated one from the Alexandria database"}, "ground_state": {"method": "r²SCAN+rVV10", "program": "dft", "energy_above_hull_meV_per_atom": 0}, "notes_on_the_results": {"notes": ["By their coarse meshes of k-points, the list's energies can be several meV off.", "The lowest orders that were compared lie within 1 meV per magnetic atom of each other, so in this method the crystal would order only below about 10 K, if at all, unless other pairs of spins couple more strongly.", "Spins are opposed in all of the U–U pairs at 6.96 Å and in none at 7.18 Å. The spins form alternating (001) layers, 6.5 Å apart. With its spins parallel, the net moment is 1.00 μB per formula unit, which counts the spin outside the spheres too.", "This is the lowest state found from seven collinear starts. The list's distances and energies, per U, are from rougher runs with fewer k-points, on the structure relaxed from parallel spins. With the full k-points, and relaxed only where that promised a gain, this state lies 0.7 meV per U below parallel spins. Relaxing this order promised next to no gain, so its structure is the one to which the parallel start relaxed. The list leaves out the state without moments, which lies at +661."]}}